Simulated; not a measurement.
{"material": "amorphous Si₇₀B₂₄Zr₆ oxynitride with 22% N", "family": "silicate glasses and oxynitrides", "design": {"base": "Si", "second": "Zr", "second_percent": 6, "third": "B", "third_percent": 24, "fourth": null, "fourth_percent": 0, "nitrogen": 22}, "nominal_atomic_percent": {"B": 8.91, "N": 13.83, "O": 49.04, "Si": 25.99, "Zr": 2.23}, "method": "One cell of this glass, which learned potentials quenched from the melt and DFT then relaxed. One cell's values scatter about the glass's. Springs kept the hot anions from pairing. So fast a quench leaves more disorder than a real glass has, and the composition may really crystallise or unmix. VASP then calculated the cells in r²SCAN+rVV10 at one k-point, without spin. A cell counts as relaxed if no force is over 0.15 eV/Å. A learned potential proposes how the ions follow a strain or a field, and directions in which it slides are pinned. That can leave one cell's modulus a fifth too high. The moduli are Voigt's averages, an upper bound. Neighbours are counted within 1.32 times the cation's usual distance to its three nearest anions, and their means are over the cations. The mean bond length averages each kind of bond's median. The formation energy is from the elements' crystals and molecules, whose runs had their own cutoff and k-meshes, with no correction. The electrons' responses are plain r²SCAN's. The spectrum is of independent electrons on a finer mesh, with the empty bands raised by HSE06's shift. Tauc's line is fitted where α is 30,000 to 200,000 per cm, and no gap is given where it ends well below the cells' lowest transitions. The index is at 633 nm, from ε∞ in a finite field, with that spectrum's dispersion.", "check_against_measurements": {"summary": "Against measurements on dense films and bulk glasses of oxides and oxynitrides, this method's mean error, and its root-mean-square error in a change, were: density 1% low and 5% (45 cases); Young's modulus 18% low and 21% (29 cases); index 1% high and 3% (34 cases); dielectric constant κ 3% low and 37% (76 cases); Tauc gap 13% low and 23% (31 cases, and 1 with no value). Over amorphous materials of all sorts, they were 1% high and 2% for 50 bond lengths, and 1% high and 13% for 53 coordination numbers. No formation energy or thermal conductivity was compared.", "properties": {"density": {"bar": "met", "least_change_taken_as_resolved": "12%"}, "Young's modulus": {"bar": "missed, with an error in a change of 21% (23% among films), against a bar of 11% and 64% for predicting no change", "least_change_taken_as_resolved": "26%"}, "refractive index": {"bar": "missed, with an error in a change of 4.1% among films, against a bar of 3.5% and 19% for predicting no change", "least_change_taken_as_resolved": "7%"}, "dielectric constant κ": {"bar": "missed, with an error in a change of 37% (45% among films), against a bar of 15% and 90% for predicting no change", "least_change_taken_as_resolved": "57%"}, "Tauc gap": {"bar": "missed, with an error in a change of 23%, against a bar of 9% and 39% for predicting no change", "least_change_taken_as_resolved": "26%"}, "mean bond length": {"bar": "missed, with an error in a change of 2.7% among films, against a bar of 2% and 22% for predicting no change", "least_change_taken_as_resolved": "4%"}, "mean coordination number": {"bar": "missed, with an error in a change of 13% (15% among films), against a bar of 10% and 69% for predicting no change", "least_change_taken_as_resolved": "17%"}}}, "caution": "Some of these results are doubtful; see the notes after them.", "atoms_in_the_cell": {"B": 8, "N": 14, "O": 47, "Si": 26, "Zr": 2}, "density_g_per_cm3": 2.257, "youngs_modulus_gpa": 66.955, "mean_coordination": 3.833, "mean_bond_length_angstrom": 1.642, "formation_energy_ev_per_atom": -2.369, "static_dielectric_constant": 4.441, "refractive_index": 1.571, "tauc_gap_ev": 4.647, "bulk_modulus_gpa": 44.405, "shear_modulus_gpa": 26.81, "electronic_dielectric_constant": 2.421, "hse06_gap_between_levels_at_gamma_ev": 3.045, "failures": [], "structure_from_the_learned_potential": {"cubic_cell_side_angstrom": 11.272, "positions_angstrom": {"B": [[0.275, 5.501, 0.581], [5.256, 5.226, 4.63], [0.161, 8.002, 0.525], [1.558, 5.669, 7.457], [7.088, 2.088, 3.509], [4.347, 9.433, 2.871], [9.897, 10.073, 0.892], [0.584, 6.697, 5.191]], "N": [[0.673, 4.328, 0.146], [7.051, 2.068, 4.929], [1.261, 6.281, 6.271], [1.201, 6.18, 8.865], [5.843, 1.932, 2.791], [2.117, 10.586, 7.427], [9.582, 9.149, 3.8], [5.059, 9.811, 7.774], [4.833, 3.795, 4.653], [11.148, 6.693, 1.024], [4.421, 10.84, 3.189], [7.161, 10.526, 2.946], [3.104, 8.77, 6.069], [9.594, 11.187, 1.818]], "O": [[5.591, 8.619, 5.35], [7.792, 7.034, 10.52], [4.6, 0.041, 9.82], [7.01, 10.825, 6.025], [8.438, 1.491, 7.059], [7.117, 5.85, 1.621], [9.123, 0.288, 4.657], [9.406, 9.28, 6.658], [10.17, 2.739, 1.564], [10.506, 7.311, 5.306], [3.628, 8.478, 3.551], [1.016, 8.25, 10.788], [6.837, 0.475, 8.705], [10.187, 2.785, 10.177], [5.923, 2.551, 7.204], [4.491, 4.044, 1.803], [2.275, 11.197, 4.718], [5.066, 2.509, 10.956], [0.422, 9.635, 5.482], [5.214, 8.977, 1.906], [10.818, 9.023, 1.304], [3.127, 0.862, 0.406], [8.506, 4.545, 11.046], [0.876, 6.729, 3.825], [1.399, 10.962, 9.984], [5.702, 0.192, 0.819], [7.704, 2.962, 9.115], [2.021, 2.254, 9.622], [2.222, 4.44, 7.585], [6.533, 5.442, 4.193], [5.98, 4.98, 10.876], [0.68, 1.505, 0.427], [4.415, 6.288, 4.978], [7.06, 7.809, 3.336], [6.642, 9.483, 10.047], [10.556, 10.965, 8.283], [7.722, 8.689, 0.979], [2.836, 8.434, 8.91], [3.516, 4.66, 10.683], [8.167, 1.847, 0.207], [4.481, 1.21, 5.431], [8.267, 1.992, 2.879], [3.244, 2.047, 3.279], [8.796, 8.686, 9.012], [9.325, 9.874, 10.959], [0.283, 8.88, 8.496], [9.023, 6.025, 3.334]], "Si": [[5.829, 0.247, 2.429], [10.247, 8.922, 5.33], [0.849, 10.567, 8.546], [11.113, 2.865, 0.265], [8.038, 8.72, 10.571], [7.372, 5.69, 0.034], [9.057, 1.554, 1.547], [8.887, 10.61, 3.313], [8.602, 3.05, 10.443], [4.109, 7.888, 4.981], [5.861, 10.556, 9.172], [8.007, 0.869, 5.645], [6.812, 8.965, 2.24], [4.647, 0.963, 11.154], [5.517, 2.494, 5.614], [3.56, 0.7, 4.154], [1.366, 7.751, 9.272], [1.856, 1.082, 10.699], [7.19, 1.905, 8.041], [3.353, 9.353, 7.681], [4.785, 4.054, 0.161], [1.924, 10.043, 5.788], [9.898, 9.439, 8.186], [4.544, 3.041, 3.079], [7.452, 6.256, 3.132], [5.878, 9.808, 6.332]], "Zr": [[10.441, 7.335, 3.013], [2.013, 4.282, 9.536]]}}, "structure_relaxed_by_dft": {"cubic_cell_side_angstrom": 11.274, "positions_angstrom": {"B": [[0.23, 5.509, 0.549], [5.252, 5.216, 4.618], [0.142, 8.001, 0.518], [1.58, 5.724, 7.414], [7.08, 2.089, 3.51], [4.347, 9.424, 2.881], [9.917, 10.08, 0.91], [0.683, 6.753, 5.174]], "N": [[0.669, 4.34, 0.137], [7.036, 2.063, 4.93], [1.417, 6.382, 6.223], [1.243, 6.203, 8.83], [5.838, 1.926, 2.795], [2.115, 10.607, 7.445], [9.592, 9.155, 3.815], [5.072, 9.813, 7.786], [4.83, 3.784, 4.644], [11.064, 6.698, 0.976], [4.418, 10.833, 3.185], [7.17, 10.521, 2.952], [3.125, 8.811, 6.08], [9.605, 11.193, 1.829]], "O": [[5.585, 8.62, 5.34], [7.769, 7.042, 10.533], [4.586, 0.039, 9.817], [7.01, 10.831, 6.026], [8.428, 1.502, 7.067], [7.127, 5.839, 1.629], [9.131, 0.296, 4.677], [9.409, 9.238, 6.672], [10.15, 2.76, 1.561], [10.549, 7.296, 5.287], [3.617, 8.471, 3.555], [1.046, 8.232, 10.814], [6.835, 0.482, 8.72], [10.187, 2.79, 10.174], [5.907, 2.545, 7.208], [4.469, 4.029, 1.781], [2.254, 11.194, 4.711], [5.069, 2.498, 10.951], [0.413, 9.641, 5.525], [5.232, 8.963, 1.927], [10.84, 9.034, 1.315], [3.12, 0.865, 0.413], [8.499, 4.549, 11.043], [0.933, 6.845, 3.786], [1.376, 10.948, 10.016], [5.692, 0.178, 0.816], [7.688, 2.971, 9.121], [2.003, 2.225, 9.616], [2.144, 4.427, 7.543], [6.532, 5.412, 4.174], [5.967, 4.98, 10.889], [0.67, 1.52, 0.442], [4.436, 6.292, 4.972], [7.091, 7.791, 3.349], [6.65, 9.5, 10.069], [10.553, 10.956, 8.288], [7.748, 8.686, 1.004], [2.843, 8.467, 8.93], [3.5, 4.62, 10.626], [8.169, 1.843, 0.202], [4.475, 1.188, 5.422], [8.256, 1.957, 2.878], [3.234, 2.033, 3.264], [8.803, 8.687, 9.037], [9.336, 9.865, 10.982], [0.286, 8.879, 8.521], [9.049, 6.007, 3.343]], "Si": [[5.833, 0.239, 2.427], [10.256, 8.899, 5.34], [0.848, 10.572, 8.56], [11.108, 2.885, 0.269], [8.042, 8.73, 10.59], [7.362, 5.69, 0.039], [9.058, 1.55, 1.548], [8.899, 10.62, 3.332], [8.597, 3.05, 10.443], [4.093, 7.884, 4.991], [5.861, 10.559, 9.18], [8.002, 0.877, 5.65], [6.827, 8.953, 2.263], [4.64, 0.954, 11.155], [5.499, 2.48, 5.615], [3.545, 0.688, 4.143], [1.387, 7.757, 9.29], [1.84, 1.073, 10.717], [7.179, 1.909, 8.046], [3.358, 9.381, 7.697], [4.764, 4.044, 0.141], [1.918, 10.057, 5.805], [9.905, 9.423, 8.194], [4.531, 3.029, 3.067], [7.474, 6.234, 3.143], [5.875, 9.808, 6.326]], "Zr": [[10.457, 7.348, 3.011], [1.976, 4.257, 9.481]]}}, "notes_on_the_results": {"known_limit": "Over the 6 cells of amorphous Si₇₀B₂₄Zr₆ oxynitride with 22% N, 8 of the 53 B atoms have only two neighbours. The learned potential's fast quench often leaves such atoms, so boron's coordination here, and the properties that depend on it, needn't be a real glass's."}, "run_times": ["melt and quench on the learned potential PET-MAD-S 1.6 (with VASP's single points, to correct its pressure), 6 runs (97 to 102 atoms): 2,485 to 4,484 s each on 4 vCPUs (Intel Xeon).", "r²SCAN+rVV10 relaxation in VASP, 6 runs (97 to 102 atoms): 206 to 489 s each on 16 vCPUs (AMD EPYC, Intel Xeon).", "r²SCAN response to a field in VASP, 4 runs (97 to 102 atoms): 696 to 1,296 s each on 16 vCPUs (AMD EPYC, Intel Xeon).", "r²SCAN response to a field in VASP (again, by damped steps, as the Born charges had missed their sum rule), 2 runs (97 atoms): 1,379 to 2,317 s each on 16 vCPUs (AMD EPYC).", "r²SCAN+rVV10 force constants in VASP, 4 runs (97 to 102 atoms): 400 to 451 s each on 16 vCPUs (AMD EPYC, Intel Xeon).", "r²SCAN+rVV10 elastic constants in VASP, 6 runs (97 to 102 atoms): 504 to 1,819 s each on 16 vCPUs (AMD EPYC, Intel Xeon).", "HSE06 levels in VASP, 4 runs (97 to 102 atoms): 101 to 230 s each on 16 vCPUs (AMD EPYC).", "r²SCAN optical spectrum in VASP, 4 runs (97 to 102 atoms): 322 to 782 s each on 16 vCPUs (AMD EPYC, Intel Xeon)."]}